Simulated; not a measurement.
{"formula": "Hg3TeSe2", "space_group": "Cc", "property": "surface energy and work function", "of": {"face": "(1 1 0)", "terminations": ["Hg, with Te at 0.32 Å and Hg at 1.19 Å beneath it as cut", "Te, with Hg at 0.29 Å and Se at 1.11 Å beneath it as cut"]}, "method": {"name": "r²SCAN+rVV10 on a slab", "program": "dft", "known_error": "In our r²SCAN tests, work functions were 0.2 eV too low on average and up to 0.7 (37 faces of 16 crystals), and five elements' mean surface energies within 21% of measurement; compounds' are untested."}, "notes": ["The surface stress is rough: in our test on one face of a metal, it went from 0.8 to 1.9 N/m with the mesh and the thickness.", "The cut breaks 5.2 Hg–Te (2.80 to 2.82 Å) and 3.4 Hg–Se (2.65 to 2.68 Å) bonds per nm², for the two new faces together.", "The slab's two sides differ, so its energy and stress are their means, and any pair of numbers is in the order of the terminations.", "The slab is bare and stoichiometric. A learned potential (PET-OMat) chose its cut and starting positions, from which r²SCAN+rVV10 relaxed it, with its middle held. A reconstruction may have been missed, and no other thickness was tried.", "The values leave out spin–orbit coupling."], "caution": "Some of these results are doubtful; see the notes after them.", "values": {"mean_surface_energy_J_per_m2": 0.37, "work_function_eV": null, "mean_tensile_surface_stress_averaged_over_directions_N_per_m": 0.2, "outer_atoms_move_out_from_slab_middle_A": [{"Hg": -1.1}, {"Te": 0.18}]}, "structure": {"cell": {"a": 7.675, "b": 13.309, "c": 7.677, "beta": 109.43}, "sites": [["Hg", "4a", 0, 0.0819, 0], ["Hg", "4a", 0.0135, 0.2422, 0.5057], ["Hg", "4a", 0.0156, 0.4063, 0.0232], ["Te", "4a", 0.3869, 0.0848, 0.1356], ["Se", "4a", 0.3833, 0.2556, 0.6355], ["Se", "4a", 0.3836, 0.4178, 0.1322]], "relaxed_in": "r²SCAN+rVV10", "starting_structure": "a calculated one from the Alexandria database", "slab": {"atoms": 24, "thickness_A": 12.7, "surface_cell": {"a": 7.68, "b": 7.68, "gamma": 99.6}}}, "ground_state": {"method": "r²SCAN+rVV10", "program": "dft", "energy_above_hull_meV_per_atom": 21, "magnetic_order": "none"}, "notes_on_the_results": {"notes": ["The crystal has next to no gap, but the slab has one of 0.36 eV, and its Fermi level is taken at the middle of that. So its levels are unreliable, and aren't given as values.", "Relaxing moves Hg atoms by up to 1.3 Å, so the values are of a face that has rearranged, and may no longer end as it was cut.", "The atoms of so soft a crystal can stay where the learned potential left them, with forces under the limit, so the outer atoms' moves are unsure.", "Another cut of this face gives 0.36 J/m², as the mean of its two sides.", "The remaining notes are on the crystal's structure and ground state.", "The ground state's bands, in r²SCAN+rVV10, touch or overlap only slightly, and that functional can close a real gap."]}, "run_times": {"this_property": ["The learned potential PET-OMat, first guess at the structure, which DFT may not use (12 atoms): 8 s on 4 vCPUs (Intel Xeon).", "The learned potential PET-OMat, screening and relaxations of candidate slabs, 3 runs (at most 112 atoms): from 76 s (1 face) to 4.5 min (14 faces) on 16 vCPUs, summing to 7.4 min.", "r²SCAN+rVV10 relaxation in a fixed cell (24 atoms, 25 k-points, cell with vacuum, 9 steps): 1.7 min on 16 vCPUs (AMD EPYC).", "r²SCAN+rVV10 single point, 2 runs: 68 s (12 atoms, 640 k-points) and 1.8 min (24 atoms, 64 k-points, cell with vacuum) on 16 vCPUs (AMD EPYC).", "r²SCAN+rVV10 single point (12 atoms, 704 k-points): 7 s on one H100 GPU.", "r²SCAN+rVV10 relaxation in a fixed cell, 3 runs (24 atoms, 25 k-points, cell with vacuum): from 96 s (7 steps) to 3.5 min (13 steps) on 16 vCPUs (AMD EPYC), summing to 7.1 min.", "r²SCAN+rVV10 single point, 4 runs: from 41 s (12 atoms, 576 k-points) to 1.8 min (24 atoms, 64 k-points, cell with vacuum) on 16 vCPUs (AMD EPYC), summing to 5.5 min.", "r²SCAN+rVV10 single point with band energies, 2 runs (24 atoms, 64 k-points, bands at 20 k-points, cell with vacuum): 1.8 to 1.9 min each on 16 vCPUs (AMD EPYC).", "Together these used 7.6 vCPU-hours and 7 s of an H100.", "These runs were for 4 cuts of its faces together."]}}